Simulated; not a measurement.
{"formula": "K7CaGd2B15O30", "space_group": "R32", "property": "magnetic ground state among collinear orders", "method": {"name": "r²SCAN", "program": "dft", "known_error": "On compounds whose moments are Gd's in our tests, it told rightly whether a magnet has a net moment or is an antiferromagnet in 74 of 88, and gave a net moment to 14 of the 68 antiferromagnets. Its competing phases and elements may have used any of our builds. Put on one zero, their energies agreed within 0.13 meV per atom in nine of ten, but about one magnetic run in fifty ended in another state."}, "notes": ["The moments are spins alone, and a site's is that within a sphere whose radius is about 0.4 of its atom's shortest bond.", "This is the lowest state found from eight collinear starts.", "The gap in r²SCAN is typically 20 to 30% too narrow, by our tests."], "caution": "Some of these results are doubtful; see the notes after them.", "values": {"magnetic_order": "ferromagnetic", "kind_of_order_is_decided_in_this_method": false, "net_moment_μB_per_formula_unit": 14.0, "magnetisation_T": 0.21, "site_moments_μB": {"Gd": 6.85}}, "structure": {"cell": {"a": 13.43, "c": 14.934}, "sites": [["K", "3a", 0, 0, 0], ["K", "9d", 0.4967, 0, 0], ["K", "9e", 0.4687, 0, 0.5], ["Ca", "3b", 0, 0, 0.5], ["Gd", "6c", 0, 0, 0.2768], ["B", "9d", 0.7529, 0, 0], ["B", "18f", 0.0801, 0.5626, 0.2741], ["B", "18f", 0.0972, 0.8679, 0.1385], ["O", "18f", 0.0061, 0.8206, 0.0796], ["O", "18f", 0.0122, 0.4971, 0.2018], ["O", "18f", 0.0286, 0.5928, 0.3407], ["O", "18f", 0.0569, 0.1659, 0.2022], ["O", "18f", 0.0685, 0.1426, 0.6119]], "relaxed_in": "r²SCAN", "starting_structure": "a measured one from the Crystallography Open Database"}, "ground_state": {"method": "r²SCAN", "program": "dft", "energy_above_hull_meV_per_atom": 6}, "notes_on_the_results": {"notes": ["The lowest orders that were compared lie within 1 meV per magnetic atom of each other, so in this method the crystal would order only below about 10 K, if at all, unless other pairs of spins couple more strongly.", "The magnetic order is undecided, since the lowest states are too close to rank with confidence. One of them has opposed spins and no net moment, and the values are for another."]}}